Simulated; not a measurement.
{"formula": "GdDyH2Br4", "space_group": "P-6m2", "property": "band gap", "method": {"name": "HSE06, without phonons or spin–orbit coupling", "program": "our DFT code"}, "notes": ["Whether the gap is direct is judged in the zone of the magnetic cell, which is 4 times as large as the crystal's primitive cell and folds its bands.", "Real 4f levels can lie within the gap, and absorb light below it.", "HSE06 with spin–orbit coupling isn't set up here for magnets.", "The remaining notes are on the crystal's structure and ground state.", "Dy is calculated as trivalent, with its 4f electrons held in the core, so their moment and levels are left out. Its PAW file is pslibrary's, regenerated with an added f projector that was set by agreement with VASP.", "r²SCAN+rVV10 can choose the wrong magnetic order, or give one to a crystal that really has none."], "structure": {"cell": {"a": 3.832, "c": 13.975}, "sites": [["Gd", "1a", 0, 0, 0], ["Dy", "1b", 0, 0, 0.5], ["H", "1c", "1/3", "2/3", 0], ["H", "1f", "2/3", "1/3", 0.5], ["Br", "2h", "1/3", "2/3", 0.3644], ["Br", "2i", "2/3", "1/3", 0.138]], "relaxed_in": "r²SCAN+rVV10", "starting_structure": "a calculated one from the Open Quantum Materials Database"}, "values": {"band_gap_eV": 4.6, "gap_type": "direct", "least_direct_gap_eV": 4.6, "band_gap_with_spin_orbit_eV": null}, "ground_state": {"method": "r²SCAN+rVV10", "program": "our DFT code", "energy_above_hull_meV_per_atom": 1, "band_gap_eV": 3.29, "magnetic_order_without_the_4f_moments_of_Dy": "antiferromagnetic"}, "notes_on_the_results": {"on_the_method": {"known_error": "In our tests on ten ionic halides to which it gave 4 to 6 eV, HSE06 was 1.1 to 2.6 eV narrower than the measured band gap."}}, "run_times": {"this_property": ["Our DFT code, HSE06 single point with band energies (32 atoms, 9 k-points, bands at 6 k-points, spin-polarised): 16 min on 16 vCPUs (Intel Xeon)."]}}